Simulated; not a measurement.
{"material": "amorphous Al₉₂Si₈ oxide", "nominal_atomic_percent": {"Al": 36.22, "O": 60.63, "Si": 3.15}, "how_its_cells_were_made": "The learned potential PET-MAD-S 1.6 cooled 6 melts of about 100 atoms (starting temperature 3100 to 3600 K) at 69 to 78 K/ps, with its pressure corrected to DFT's, to 45% of their starting temperature, and then to 300 K in a few ps. VASP, in r²SCAN+rVV10 without spin, then relaxed each glass's atoms and volume at 0 K. Springs kept the hot anions from pairing. So fast a quench leaves more disorder than a real glass has, and the composition may really crystallise or unmix.", "cell": "Number 3 of 6. One cell's values scatter about the glass's.", "atoms_in_the_cell": {"Al": 36, "O": 60, "Si": 3}, "structure": {"method": "A learned potential's quench, last relaxed in r²SCAN+rVV10 by our DFT code.", "cubic_cell_side_angstrom": 10.17, "positions_angstrom": {"Al": [[9.32, 6.02, 6.12], [2.38, 1.13, 1.06], [7.83, 1.79, 6.77], [4.6, 10.0, 2.62], [5.27, 1.25, 0.32], [9.5, 9.5, 6.75], [1.77, 0.01, 5.94], [2.26, 7.59, 2.94], [4.37, 6.18, 4.74], [9.7, 1.33, 4.32], [3.62, 7.6, 7.99], [8.36, 4.0, 4.34], [0.55, 3.64, 2.28], [7.35, 1.94, 2.44], [9.68, 0.04, 1.35], [5.03, 3.4, 8.86], [7.27, 8.22, 1.84], [1.36, 4.99, 4.5], [7.62, 9.23, 9.21], [4.64, 8.79, 0.0], [1.82, 10.15, 9.0], [6.56, 4.84, 6.57], [1.97, 6.39, 0.12], [6.33, 6.12, 9.42], [9.22, 6.98, 8.88], [2.48, 3.32, 9.84], [9.71, 8.57, 3.91], [1.65, 5.22, 7.72], [3.71, 3.75, 6.54], [4.8, 1.26, 6.04], [7.06, 10.02, 4.76], [4.3, 8.77, 5.1], [7.43, 7.29, 4.98], [6.64, 5.29, 2.55], [9.73, 6.32, 1.83], [4.15, 5.68, 1.49]], "O": [[5.79, 5.44, 0.82], [5.32, 10.1, 4.3], [3.68, 7.52, 6.26], [8.35, 9.21, 0.79], [9.26, 1.08, 6.07], [3.12, 1.25, 2.81], [5.93, 9.92, 9.56], [4.91, 4.91, 5.87], [7.76, 8.68, 3.5], [3.2, 9.03, 8.94], [8.03, 0.76, 8.47], [8.51, 5.35, 9.09], [7.31, 5.52, 4.25], [6.48, 0.86, 6.21], [7.44, 7.47, 9.45], [9.55, 4.33, 1.05], [6.03, 4.77, 8.29], [3.29, 4.09, 8.29], [9.16, 8.67, 8.29], [4.85, 2.5, 7.32], [3.03, 7.2, 1.35], [7.92, 8.94, 5.91], [2.79, 4.89, 0.66], [4.87, 5.54, 3.09], [7.95, 6.55, 1.92], [9.27, 7.1, 4.78], [2.61, 6.3, 4.14], [5.89, 1.11, 1.97], [2.35, 1.57, 9.35], [9.98, 0.07, 3.07], [6.52, 2.44, 9.72], [7.61, 6.26, 6.59], [7.57, 3.42, 6.04], [0.99, 10.11, 7.5], [3.34, 8.83, 3.55], [0.94, 4.28, 9.08], [3.79, 2.48, 5.12], [2.38, 6.55, 8.61], [3.53, 10.14, 6.11], [1.41, 1.39, 4.86], [9.86, 4.62, 5.26], [5.53, 8.51, 1.66], [1.47, 2.64, 1.17], [9.59, 2.87, 3.46], [3.88, 0.07, 0.9], [9.04, 2.89, 8.93], [7.85, 1.19, 3.93], [0.53, 5.32, 2.89], [0.51, 7.81, 2.6], [0.5, 9.11, 5.33], [1.05, 10.08, 0.52], [2.0, 3.56, 3.58], [7.24, 3.62, 2.78], [2.15, 4.61, 6.13], [4.92, 7.26, 9.17], [5.62, 7.52, 4.8], [4.24, 2.73, 0.14], [0.23, 6.77, 0.18], [0.15, 6.29, 7.49], [8.54, 1.54, 1.0]], "Si": [[2.61, 2.16, 4.04], [9.56, 4.27, 9.61], [8.02, 1.9, 9.64]]}}, "density": {"method": "The volume that VASP's r²SCAN+rVV10 gave after the learned potential's quench.", "known_error": "It was 4% from the measured density (root mean square) in 45 oxide glasses and dense films.", "g_per_cm3": 3.18}, "thermal_conductivity": {"method": "Calculated by the harmonic theory of Allen and Feldman, in r²SCAN+rVV10 without spin, by our plane-wave PAW DFT code. That relaxed the cell's atoms again at its volume, to 0.003 eV/Å, and found its force constants by perturbation theory, at 500 eV and Γ. They were interpolated to 4×4×4 wavevectors, with the long-ranged forces of the Born charges. A mode's diffusivity sums its couplings to the others by the heat flux, and we gave that sum's delta function a Gaussian's standard deviation of 1.6 meV, which is four spacings of the lower half of the modes. The modes have Bose–Einstein statistics, and the structure is frozen at every temperature. Anharmonicity, the long free paths of sound waves, any electrons' heat and a film's interfaces are left out.", "known_error": "It usually reads low, and it failed its check on films. For about 55 bulk oxide glasses at room temperature, it gave a median 0.8 of the measured value, and 0.65 to 1.1 for eight in ten. About a quarter of those were measured as diffusivities, which we multiplied by our own heat capacities. For 19 oxide and nitride films the median was 0.8 too, but that range was 0.5 to 1.6, and it predicted the changes between one laboratory's films no better than assuming none. In–Zn and In–Ga–Zn oxides read 0.45 to 0.75, and no oxide of Hf or Zr could be checked. Other temperatures are nearly unchecked, and the cold values can be much lower still, as Si₃N₄'s was at 100 K.", "cautions": ["Some of these results are doubtful; see the notes after them."], "at_300_k_w_per_m_k": 1.57, "along_x_y_and_z_at_300_k_w_per_m_k": [1.57, 1.58, 1.55], "by_temperature_w_per_m_k": {"100 K": 0.564, "150 K": 0.92, "200 K": 1.2, "250 K": 1.41, "300 K": 1.57, "400 K": 1.77, "500 K": 1.88, "600 K": 1.95}, "notes_on_the_results": {"cautions": ["In this cell, halving or doubling the Gaussian changes the value at 100 K by 12%."]}}, "dielectric_response": {"method": "Perturbation theory in r²SCAN+rVV10 by our DFT code, on a shifted 2×2×2 mesh, with the ions' part from the harmonic modes at Γ. One soft mode can dominate that part in a cell.", "known_error": "These weren't themselves checked against measurements. In 356 oxide cells both constants were a median 2% above those of a method in VASP, whose static constant erred by about 25% against measured oxides. That one was 1.6 to 1.8 times too high for five of nine films with much La or Zr, and only 0.4 to 0.6 of the four highest measured constants, those of Nb₂O₅, SrTa₂O₆, LaLuO₃ and a bismuth borate.", "electronic_dielectric_constant": 2.81, "static_dielectric_constant": 8.06, "mean_born_charges_e": {"Al": 2.8, "O": -1.84, "Si": 3.17}}, "run_times": ["r²SCAN+rVV10 relaxation, perturbation theory with a field and Allen–Feldman sums in our DFT code (99 atoms): 306 s on 16 vCPUs (AMD EPYC)."]}